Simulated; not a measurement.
{"formula": "Li2BeSiO4", "space_group": "C222_1", "property": "band gap under pressure", "method": {"name": "r²SCAN, from cells of slightly less and more volume with the shape and atoms relaxed, at 0 K", "program": "dft", "known_error": "In our tests of r²SCAN on nine mostly stiff crystals without moments, the gap's dE/d ln V was on average 1.0 eV from the measured one and its dE/dP 7 meV per GPa, though a soft crystal's error per GPa can be many times that."}, "notes": ["The remaining notes are on the crystal's structure and ground state.", "A real form can lie above another if it is made at high pressure or temperature. DFT can also misrank two forms, as r²SCAN puts rutile above anatase, and hcp Co above bcc.", "The gap in r²SCAN is typically 20 to 30% too narrow, by our tests."], "values": {"gap_slope_with_pressure_meV_per_GPa": 61.2, "gap_slope_with_log_volume_eV": -7.01, "least_direct_gap_slope_with_log_volume_eV": -7.01, "hydrostatic_bulk_modulus_GPa": 115}, "structure": {"cell": {"a": 6.842, "b": 6.903, "c": 6.091}, "sites": [["Li", "4a", 0.1819, 0, 0], ["Li", "4b", 0, 0.3035, 0.25], ["Be", "4a", 0.8193, 0, 0], ["Si", "4b", 0, 0.68, 0.25], ["O", "8c", 0.0307, 0.1861, 0.5332], ["O", "8c", 0.1868, 0.466, 0.7808]], "relaxed_in": "r²SCAN", "starting_structure": "a calculated one from the Materials Project"}, "ground_state": {"method": "r²SCAN", "program": "dft", "energy_above_hull_meV_per_atom": 7, "band_gap_eV": 6.58, "magnetic_order": "none"}, "notes_on_the_results": {"notes": ["With 2% less and more volume (steps of 0.02 in ln V), and the shape and atoms relaxed, the pressure changes by +2.38 and −2.20 GPa, which is a bulk modulus of 115 GPa. Each 1% of volume changes a by 0.40%, b by 0.37% and c by 0.23%.", "The r²SCAN gap changes by +141 meV when squeezed and by −139 meV when stretched, so dE/d ln V is −7.01 eV and dE/dP is 61.2 meV per GPa.", "The gap stays direct, so the least direct gap has nearly the same slope.", "The remaining notes are on the crystal's structure and ground state.", "The crystal lies 7 meV per atom above another structure of this formula, one from the Materials Project in space group Pc."]}, "run_times": {"this_property": ["r²SCAN relaxation in a fixed cell, 8 runs (16 atoms, 256 k-points): from 9 s (3 steps) to 14 s (5 steps) on 16 vCPUs (AMD EPYC), summing to 90 s.", "r²SCAN single point with band energies, 3 runs (16 atoms, 72 k-points, bands at 45 k-points): 10 to 11 s each on 4 vCPUs (AMD EPYC), summing to 31 s.", "Together these used 26 vCPU-minutes."]}}